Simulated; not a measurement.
{"step": "SiH3CH3* → CH3* + SiH3*", "face": "CoSi₂(110)", "about": "Part of a network of reactions for the thermal atomic layer deposition of CoSi2 on itself. The slab was cut from the crystal at rev-vdW-DF2's lattice (a = 5.349 Å), and is 7.6 Å thick, with its lowest 60% of atoms held and Co and Si outermost. In rev-vdW-DF2 its surface energy is 16% above that of the lowest face that was tried, (111), at chemical potentials midway between those of the film's equilibria with its two neighbouring solids. In rev-vdW-DF2's tests of this slab with Cl, CO and an adatom, a finer k-mesh than the energies' moved an energy of adsorption by up to 0.03 eV (1.8%), a wider cell (where the site was the same) by 0.02 eV (1.3%), and more held layers by 0.03 eV (1.8%), where the percentages are of those energies' mean size.", "method": "Plane-wave PAW DFT in our DFT code. rev-vdW-DF2 made the structures and vibrations, from starts that learned potentials proposed, and r²SCAN+rVV10, optB88-vdW and RPBE are single points on those structures. optB88-vdW is close kin to rev-vdW-DF2, so their agreement shows little, and RPBE has no dispersion, so it binds large fragments too weakly. A star marks what is adsorbed. Each fragment is alone in its cell on a clean face, where a film that grows is crowded and rough. Energies are electronic, with no zero-point energy unless they say so. The slab is Co30Si60, with its lowest 54 atoms held, in a cell of 1.21 nm² by 25 Å, with a dipole correction. Its k-mesh is 2×2 shifted for structures and 3×3 shifted for energies, which are extrapolated from a Gaussian smearing of 0.2 eV. Each energy had a search for lower electronic states. rev-vdW-DF2's also tested for a magnet, and the other methods have spin only where it found one. Wavenumbers are with the slab held still, so by the reduced mass the stretch of a bond to one of its atoms is too low, by up to about half where that atom is much the lighter. Reactants and products are each at their lowest found, and apart, from runs that aren't among those timed here. For a metal complex that any cycle doses, a whole silane, H2, O2, O3 and N2O, that is only among the forms in which it lands from the gas. Free molecules and solids were relaxed in rev-vdW-DF2 too, in cells and meshes of their own, and each method has one cutoff for them and the slab. Atoms count as bonded within 1.22 times the sum of their covalent radii plus 0.1 Å, and hollows of different stacking aren't told apart.", "search": "The learned potential PET-MAD began 36 scans and 80 guesses with the bonds half made, and refined the lowest. Another learned potential climbed from 32 copies of the lowest tops. DFT tried 1 of the lowest paths, and a lower one may exist. Moves between sites and conformers are taken to be faster than the step. One calculator jumped between all these structures, which is the likely cause of any warning on its trajectory's energy.", "known_errors": ["Against 15 barriers of small molecules on Ru, Rh, Ir and NiAl, derived from measurements (three are those of functionals that match molecular beams, one of them RPBE), the mean absolute error was 0.41 eV (46% of the mean size) in rev-vdW-DF2, 0.50 (55%) in r²SCAN+rVV10, 0.35 (39%) in optB88-vdW and 0.16 (18%) in RPBE. On average rev-vdW-DF2 put the 7 from the gas 0.56 eV (77%) too low, the 5 splittings on the surface 0.29 eV (31%) too low and the 3 recombinations 0.28 eV (22%) too high. In rev-vdW-DF2, 29 differences between them of over 0.2 eV (0.87 on average) were 58% off, and 86% had the right sign. So rev-vdW-DF2 missed our pass mark (0.2 eV and 25%, with differences under 50% off and 85% right in sign). RPBE met it. Trends between faces are barely tested. No measured case had a halogen, a precursor or a large ligand, or was on Mo or a silicide.", "A random 162 steps were searched again on PET-MAD alone, about three times as hard and from another seed. In rev-vdW-DF2 its top was over 0.1 eV lower (about 14% of a typical barrier) in 24, and that much higher in 11. Only 10 of the lower ones were converged saddles that lead to the products, and those were at most 0.5 eV lower.", "As a test of the program alone, VASP made r²SCAN+rVV10 single points on the same structures for 1099 steps of smaller fragments without spin. Its barriers differed from our DFT code's by a mean 0.004 eV (0.6% of their mean size), and by at most 0.03."], "outcome": "On the lowest proposed path DFT couldn't converge this step's saddle, so the barrier is only an estimate, which may be too high or too low. The top is no stationary point: DFT relaxed it with its reacting coordinates held where PET-MAD's path was highest, and with springs on any other bond within the adsorbate that was about to part. Its distances from the slab were held too, as a first relaxation slid away from that point or was otherwise unsound. ", "reaction_energy_eV": {"rev-vdW-DF2": -0.8, "r²SCAN+rVV10": -1.01, "optB88-vdW": -0.69, "RPBE": -0.51, "range": "0.50 eV, 66% of their mean size (0.32 eV without RPBE)", "signs": "agree"}, "in_rev-vdW-DF2": {"apart": {"SiH3CH3*": "no bond to the slab", "CH3*": "C to 1 Si", "SiH3*": "Si to 1 Co and 1 Si; H to 1 Co"}, "at_the_top": {"bonds_to_the_slab_Å": {"H2–Co(s)": [1.78]}, "own_bonds_Å": {"C1–H2": 1.13, "C1–H3": 1.1, "C1–H4": 1.1, "C1–Si5": 2.08, "Si5–H6": 1.5, "Si5–H7": 1.5, "Si5–H8": 1.49}, "bader_charge_e": -0.03, "bader_charges_e": {"C1": -0.66, "H2": -0.0, "H3": 0.04, "H4": 0.04, "Si5": 2.53, "H6": -0.65, "H7": -0.65, "H8": -0.66}, "work_function_eV": {"clean": 5.09, "with_it": 4.69}, "d_band_centre_of_the_bonded_atoms_when_clean_eV": -1.17, "largest_move_of_a_slab_atom_Å": 0.17, "wavenumbers_cm-1": "61 79 98 143 206 261 290 398 500 534 751 811 840 889 923 1243 1299 1456 2100 2115 2149 2584 2945 3034"}}, "notes": ["SiH3CH3* is taken as it lands from the gas, with no full bond from its Si to the slab. A form with one may be much lower, and may be the one in which it lands on another face.", "In RPBE the reactant lies above the free molecule at this structure, so that method's rates here mean little."], "doubts": ["Some of these results are doubtful; see the notes after them."], "notes_on_the_results": {"doubts": ["On PET-MAD the molecule broke as it landed in 30 of 40 tries, so it probably also has a faster way to split than this one."]}, "run_times": ["a search for a fragment's poses with the learned potential PET-MAD (98 atoms): 558 s on 16 vCPUs (Intel Xeon).", "a search for a step's saddles with the learned potential PET-MAD (98 atoms): 4,714 s on 16 vCPUs (AMD EPYC).", "rev-vdW-DF2 search for a saddle and its ends in our DFT code, with the learned potential PET-MAD choosing the steps (98 atoms): 3,849 s on 16 vCPUs (AMD EPYC).", "rev-vdW-DF2 relaxation of a slab in our DFT code (90 atoms): 25 s on 16 vCPUs (AMD EPYC).", "rev-vdW-DF2 single point on a slab in our DFT code, with a search for lower electronic states, 3 runs (90 to 98 atoms): 59 to 470 s each on 16 vCPUs (AMD EPYC, Intel Xeon).", "r²SCAN+rVV10 single point on a slab in our DFT code, with a search for lower electronic states, 2 runs (90 to 98 atoms): 132 to 156 s each on 16 vCPUs (AMD EPYC).", "optB88-vdW single point on a slab in our DFT code, with a search for lower electronic states, 2 runs (90 to 98 atoms): 57 to 154 s each on 16 vCPUs (AMD EPYC, Intel Xeon).", "RPBE single point on a slab in our DFT code, with a search for lower electronic states, 2 runs (90 to 98 atoms): 38 to 61 s each on 16 vCPUs (AMD EPYC).", "searches for saddles and their ends with a learned potential, and not DFT (98 atoms): 28 s on one shared H100.", "rev-vdW-DF2 relaxation of a held top in our DFT code, with the learned potential PET-MAD choosing the steps (98 atoms): 64 s on 16 vCPUs (AMD EPYC).", "rev-vdW-DF2 force constants of an adsorbate by finite differences in our DFT code, 2 runs (98 atoms): 369 to 1,163 s each on 16 vCPUs (AMD EPYC, Intel Xeon)."]}